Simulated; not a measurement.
{"formula": "La2RhIrIn4", "space_group": "Amm2", "property": "orbital make-up of the electronic states", "method": {"name": "r²SCAN, with Löwdin's projections of the states", "program": "our DFT code", "known_error": "In our tests on 61 crystals, our DFT code and VASP agreed within 0.05 eV on a centre and 1 point on a share nine times in ten, but another choice of orbitals often changes a share by 10 to 60% of itself, and typically moves a centre by 0.1 eV, or by 0.3 for an early metal's d and 0.7 for a metal's p."}, "notes": ["Our DFT code projects the states on free atoms' orbitals, made orthogonal by Löwdin's method, and our own script averages over energy, so counts and shares are approximate.", "A shell's centre is the mean energy of the middle 80% of its filled states, over all its element's atoms, and its marks are the means around their 10% and 90% points. Its count includes its share of the bonds, so a formally empty shell has one too.", "Energies are from the Fermi level, and states are counted down to −12 eV, or −17 for La 5d, In 5s and In 5p. A shell may have gaps between its marks, so its centre is a mean and needn't be a level. Weight in a distant band can pull a mark far out, and the centre too.", "Densities of states are of both spins, and are converged to about 5%, except beside narrow peaks and in dips. Those at the Fermi level are averaged over about 0.1 eV, so beside a steep edge they take in its tail.", "The rest of the states lies in shells that aren't named, such as most elements' outer s, or in no orbital, as between the atoms. Most metals' empty p shells aren't projected on, so their neighbours' counts and shares take in part of that weight.", "The d shell of La is wide enough to take in part of the neighbours' states, so its weight in the filled states and at the Fermi level can be too high.", "The f shell of La is empty in the free atom, so its count is mixed in from other states, and its weight in the filled states and at the Fermi level depends much on the projection.", "These states are calculated without spin–orbit coupling, which would split In 5p and Ir 5d."], "values": {"filled_shells": {"La 5d": {"electrons_per_atom": 2.1, "centre_eV": -2.81, "lower_mark_eV": -6.3, "upper_mark_eV": -0.5}, "La 4f": {"electrons_per_atom": 0.2, "centre_eV": -1.84, "lower_mark_eV": -3.7, "upper_mark_eV": -0.4}, "Rh 4d": {"electrons_per_atom": 8.4, "centre_eV": -2.48, "lower_mark_eV": -3.7, "upper_mark_eV": -1.3}, "Ir 5d": {"electrons_per_atom": 8.1, "centre_eV": -2.54, "lower_mark_eV": -4.0, "upper_mark_eV": -1.3}, "In 5s": {"electrons_per_atom": 1.1, "centre_eV": -6.15, "lower_mark_eV": -8.0, "upper_mark_eV": -2.5}, "In 5p": {"electrons_per_atom": 2.0, "centre_eV": -2.91, "lower_mark_eV": -6.4, "upper_mark_eV": -0.7}}, "states_at_the_fermi_level_per_eV_per_atom": 0.43, "mean_states_per_eV_per_atom_in_ranges_from_the_fermi_level": {"−1.5 to 0 eV": 0.52, "−0.3 to 0 eV": 0.42, "0 to 0.3 eV": 0.49, "0 to 1.5 eV": 0.54}, "shares_at_the_fermi_level_percent": {"In 5p": 32, "La 5d": 32, "Ir 5d": 9, "Rh 4d": 8, "In 5s": 7, "La 4f": 4, "the rest": 9}, "states_at_the_fermi_level_per_eV_per_atom_of_its_element": {"La 5d": 0.54, "La 4f": 0.063, "Rh 4d": 0.28, "Ir 5d": 0.3, "In 5s": 0.056, "In 5p": 0.28}}, "structure": {"cell": {"a": 8.076, "b": 4.514, "c": 10.221}, "sites": [["La", "2a", 0, 0, 0], ["La", "2b", 0.5, 0, 0.1253], ["Rh", "2a", 0, 0, 0.2652], ["Ir", "2b", 0.5, 0, 0.8505], ["In", "4c", 0.199, 0, 0.7107], ["In", "4c", 0.2994, 0, 0.4104]], "relaxed_in": "r²SCAN", "starting_structure": "a calculated one from the Open Quantum Materials Database"}, "ground_state": {"method": "r²SCAN", "program": "our DFT code", "energy_above_hull_meV_per_atom": 2, "magnetic_order": "none"}, "notes_on_the_results": {"notes": ["Within 1.5 eV of the Fermi level the density of states, per eV and atom and averaged over about 0.1 eV, is highest (1.09) at the upper end of that range. Within 1.5 eV of the Fermi level it is lowest (0.28) at +0.95 eV."]}, "run_times": {"this_property": ["Our DFT code, r²SCAN single point with density of states (8 atoms, 405 k-points, 2,048-point k-mesh for the density of states): 73 s on 16 vCPUs (AMD EPYC)."]}}